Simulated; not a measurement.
{"formula": "BaAgSb", "space_group": "P6_3/mmc", "property": "point defect", "of": {"defect": "Sb vacancy"}, "method": {"name": "HSE06 supercell at one k-point, with the atoms held where r²SCAN+rVV10 left them after a search in PBEsol, and corrected for its size", "program": "VASP 6.6.1, with our DFT code for the band gap and the permittivities, and pydefect 0.10.1 for the correction", "known_error": "Seven anion vacancies' levels were 0.5 eV from measured ones on average."}, "notes": ["Charges from +3 to −1 were calculated, in a supercell of 48 atoms whose images lie 9.7 Å apart. There, at one mean-value k-point, away from Γ, VASP relaxed twelve defect structures with PBEsol, and then, with r²SCAN+rVV10, the best at each charge that the defect held. A relaxation stops, often at its first step in the second functional, once it is predicted to gain under 4 meV more in the first or 8 meV in the second, and that gain is counted. One that runs out of steps may have up to 50 meV left. The size correction (after Kumagai and Oba) uses a static permittivity of 19 to 20 by axis.", "The remaining notes are on the crystal's structure and ground state.", "With spin–orbit coupling a gap in r²SCAN+rVV10 is usually too narrow, so it needn't be nearer the real one than the gap without."], "caution": "Some of these results are doubtful; see the notes after them.", "values": {"host_band_gap_eV": 0.51, "stable_charges": [1, 0], "further_charges_may_be_stable": true, "transition_levels": [{"charges": "+1/0", "above_valence_band_eV": null, "below_conduction_band_eV": null}]}, "structure": {"cell": {"a": 4.843, "c": 9.202}, "sites": [["Ba", "2a", 0, 0, 0], ["Ag", "2c", "1/3", "2/3", 0.25], ["Sb", "2d", "1/3", "2/3", 0.75]], "relaxed_in": "r²SCAN+rVV10", "starting_structure": "a calculated one from the Materials Project"}, "ground_state": {"method": "r²SCAN+rVV10", "program": "our DFT code", "energy_above_hull_meV_per_atom": 0, "magnetic_order": "none"}, "notes_on_the_results": {"notes": ["VASP then ran HSE06 on two of the defect's structures and on the perfect cell, with the atoms held. Those are the states that were stable in r²SCAN or might become so, and the hybrid hasn't tested any other charge. The valence-band top is the perfect cell's highest level, moved by r²SCAN's step from its k-point to the true top, and the gap of 0.5 eV is HSE06's by our DFT code. These values leave out spin–orbit coupling, which narrows the ground state's gap by 0.16 eV.", "As the Fermi level rises through the gap, the defect's charge goes from +1 to 0. (+1/0) isn't settled: at a charge of 0, the search for a trapped electron found only one that has at most a quarter of its orbital on any one atom, and whose depth this method can't give. It isn't known whether the defect can turn negative.", "Counting from the valence-band top, the study from r²SCAN+rVV10's energies, in the same gap, has (+1/−1) unsettled at 0.39 eV. Not all of that study's levels are settled.", "At a charge of +1, its 3 nearest Ag (at first 2.80 Å away) move about 0.1 Å outwards.", "The remaining notes are on the crystal's structure and ground state.", "In r²SCAN+rVV10, a gap as narrow as this crystal's is often half the real one, or less."]}, "run_times": {"this_property": ["Our DFT code, r²SCAN single point, 2 runs (6 atoms): 6 s (75 k-points) and 8 s (256 k-points) on 4 vCPUs (AMD EPYC).", "Our DFT code, r²SCAN single point with band energies, 4 runs (6 atoms): from 5 s (144 k-points, bands at 4 k-points) to 11 s (196 k-points, bands at 84 k-points) on 4 vCPUs (AMD EPYC), summing to 30 s.", "Our DFT code, HSE06 single point (6 atoms, 108 k-points): 20 s on 16 vCPUs (AMD EPYC).", "Our DFT code, r²SCAN DFPT Γ-point phonons, permittivity and Born charges with their ground state (6 atoms, 196 k-points, 726-point k-mesh for the density and further k-points of its own for the field's response): 65 s on 16 vCPUs (AMD EPYC).", "pydefect, finite-size charge corrections, 21 runs: 2 to 4 s each on 4 vCPUs, summing to 53 s.", "Its runs, timed or not, include those on the perfect crystal, and the semilocal search for the defect's structures."]}}